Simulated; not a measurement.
{"material": "amorphous SiO₂/largely crystalline HfO₂ with an oxide layer of 50% Ce and 50% Te", "family": "dipole layers between amorphous silica and largely crystalline hafnia", "design": {"dopant": "Ce", "codopant": "Te", "share": 50}, "added_cations_1e14_per_cm2": {"Ce": 3.63, "Te": 3.63}, "method": "Learned potentials made this structure. NEP89 quenched the two films, and PET-MAD relaxed them, and then, with every mass set to 25 u, melted the middle of the stack at 5000 K, held it at 3200 K for 4.5 ps, cooled it to 1400 K in 9 ps and then to 100 K, and relaxed it. r²SCAN at 500 eV (PAW, Γ point, dipole correction) then relaxed it for up to 12 steps, towards 0.12 eV/Å. Atoms tagged 0 stayed where the potentials put them, and those tagged 2 moved as one body. The undoped stacks' and crystalline oxides' values were calculated beforehand in the DFT code, with the same PAW files. A threshold shift is the vacuum step of a blank, which is the same stack with a layer of HfO₂, less this stack's.", "check_against_measurements": "This method missed its check: for six elements, differences between mean shifts were 0.32 V off, where 0.25 was allowed and predicting no change gives 0.44. That supports a large change's direction, and not its size. The other quantities are unchecked. No measured shift was compared for Ce. No measured shift was compared for Te.", "limits": "There is no silicon channel, gate metal or fixed charge, and the layer was put at the interface by hand. The potentials have no explicit long-range electrostatics. PET-MAD's energies favour large dipoles more than r²SCAN's do, so it probably exaggerates differences between layers. The slab's free faces can set its gap. The melt's height is fixed by an assumed volume for each oxide, which the added thickness mostly repeats.", "note": "This is one small glass. Its step scatters from glass to glass by 0.6 to 1.2 V, depending on the layer, so only the mean of many is a prediction. A state's shares are as the DFT code divides it among the atoms, and another division would give other shares.", "zero_of_the_shifts": "The blank only adds HfO₂ to HfO₂, which should shift nothing, yet its vacuum step lies 0.26 ± 0.05 V from that of the stack with no layer, for an unknown cause. So the zero of these shifts is unsure by about that much, and those from the blank were mostly more negative than the measured ones.", "threshold_shift_of_all_cells_V": {"mean": -0.607, "standard_error": 0.07, "cells": 121, "mean_from_the_stack_with_no_layer": -0.352}, "r2SCAN": {"vacuum_step_hafnia_less_silica_eV": -0.847, "slab_gap_eV": 1.346, "highest_filled_state_shares": {"O": 0.75, "Si": 0.01, "Hf": 0.01, "Ce": 0.03, "Te": 0.2}, "lowest_empty_state_shares": {"O": 0.03, "Si": 0.0, "Hf": 0.0, "Ce": 0.97, "Te": 0.0}, "threshold_shift_V": -0.169, "largest_force_left_eV_per_angstrom": 0.079, "dopants": {"Ce": {"effective_coordination_number": 4.52, "oxygen_bond_angstrom": 2.194, "share_of_its_oxygens_on_Si": 0.53, "share_of_its_oxygens_on_Hf": 0.29}, "Te": {"effective_coordination_number": 3.43, "oxygen_bond_angstrom": 1.942, "share_of_its_oxygens_on_Si": 0.43, "share_of_its_oxygens_on_Hf": 0.43}}, "Si_O_Si_bridges": 38, "oxygens_on_one_Si": 20, "O_O_bonds": 0}, "structure_from_the_learned_potentials": {"cell_angstrom": [10.5, 10.5, 30.0], "elements": "O Si O O O Si Si Si Si O O Si O O O O Si O O O O O O Si O Si O O O O O Si O O O O Si O O Si O O Si O Si Si O O O Si Si Si Si O Si Si O Si O O O Si Si O O O O O O O O O O Hf O O O Hf Hf Hf O O O Hf O O O O Hf Hf Hf Hf O Hf Hf O O O O O Hf Hf O O O Hf Hf Hf O O O O O O O Hf O O O O O O O Hf O O Hf Hf Hf O O Hf O O O O Hf O O O O O O Hf Ce O O O O O Te O O Te O Ce O O Ce Ce O Te O O Te O O O", "tags": "100111011111110000011000110101110111101010111000010100011101000001110001222211122121211111112122112221212221222211121112211212122111221122112212111111111111111111111111", "positions_angstrom": [[0.315, 5.292, 14.061], [4.524, 10.298, 5.939], [1.972, 4.996, 6.485], [3.352, 10.499, 9.993], [1.796, 3.928, 10.591], [1.02, 2.63, 11.181], [3.104, 3.962, 7.056], [7.623, 3.048, 16.789], [5.943, 8.58, 11.068], [1.152, 9.317, 9.278], [6.168, 2.569, 17.425], [0.239, 8.705, 12.111], [1.098, 1.385, 10.099], [7.136, 2.574, 10.166], [4.598, 0.019, 7.577], [3.506, 0.895, 5.276], [0.924, 6.164, 6.951], [7.426, 4.479, 6.332], [9.435, 8.549, 8.649], [10.039, 3.075, 11.546], [4.692, 8.081, 11.996], [1.912, 10.171, 6.881], [0.801, 6.593, 8.52], [9.848, 1.529, 6.284], [8.868, 5.892, 12.687], [7.434, 6.182, 11.988], [3.828, 8.836, 5.715], [8.044, 1.281, 12.42], [4.62, 3.964, 6.388], [1.778, 1.982, 12.455], [3.575, 5.915, 10.584], [0.281, 7.936, 9.304], [3.237, 8.404, 8.234], [6.353, 3.387, 12.866], [6.586, 8.384, 14.922], [7.175, 7.55, 11.142], [1.735, 10.424, 10.295], [7.57, 10.186, 7.533], [4.138, 3.814, 16.464], [2.565, 8.672, 6.76], [9.283, 9.428, 12.222], [9.697, 3.078, 6.69], [5.521, 3.167, 18.801], [7.852, 6.137, 15.538], [6.501, 6.761, 14.862], [2.15, 1.126, 6.159], [9.974, 0.565, 7.597], [9.91, 5.659, 6.567], [6.497, 2.114, 6.92], [3.284, 4.346, 10.108], [7.138, 0.727, 6.349], [8.252, 10.475, 11.522], [8.919, 4.444, 7.038], [8.658, 4.427, 8.657], [4.135, 9.626, 8.862], [7.334, 4.061, 9.576], [6.635, 9.983, 11.568], [2.502, 1.928, 13.888], [6.092, 4.233, 8.535], [1.413, 9.782, 11.756], [2.488, 2.455, 7.055], [8.942, 10.105, 8.415], [6.124, 3.7, 6.991], [1.508, 7.546, 6.277], [8.492, 1.073, 5.504], [7.23, 5.057, 10.856], [8.676, 0.12, 9.952], [0.159, 7.601, 10.888], [3.309, 4.565, 8.521], [6.03, 0.002, 5.403], [0.724, 1.404, 5.427], [4.311, 3.25, 10.669], [3.654, 2.774, 22.906], [5.404, 3.891, 23.187], [0.157, 5.301, 22.705], [5.398, 5.262, 24.656], [8.86, 4.487, 20.889], [7.273, 0.103, 20.61], [3.937, 0.537, 20.66], [7.157, 1.308, 24.297], [7.155, 0.051, 22.715], [1.954, 1.345, 20.473], [1.903, 0.012, 24.669], [6.795, 5.241, 20.562], [7.152, 8.025, 22.898], [1.807, 9.309, 21.076], [6.864, 9.705, 18.863], [0.239, 3.723, 19.21], [0.181, 0.028, 20.619], [3.629, 5.488, 20.455], [2.127, 8.389, 19.226], [3.92, 5.672, 17.178], [3.642, 5.302, 22.705], [8.679, 6.464, 17.666], [8.908, 3.89, 23.19], [8.901, 5.264, 24.657], [2.384, 5.803, 15.925], [5.719, 1.31, 20.8], [8.91, 0.012, 24.667], [5.405, 0.012, 24.67], [5.402, 9.142, 23.197], [5.515, 8.109, 19.421], [3.651, 0.05, 22.713], [2.334, 3.445, 14.546], [0.157, 2.775, 22.908], [3.648, 6.553, 24.291], [1.905, 3.892, 23.194], [2.118, 2.857, 19.113], [0.156, 0.052, 22.709], [0.15, 8.026, 22.901], [5.408, 2.455, 24.716], [1.897, 7.705, 24.72], [10.279, 6.341, 16.282], [1.535, 1.725, 17.598], [5.568, 9.326, 21.1], [3.656, 1.305, 24.297], [7.316, 3.23, 15.238], [8.968, 9.423, 21.106], [6.437, 6.265, 13.292], [1.907, 2.454, 24.724], [5.402, 7.702, 24.719], [5.246, 4.801, 18.744], [7.228, 6.731, 19.172], [7.149, 6.555, 24.286], [5.302, 6.664, 20.858], [7.147, 5.301, 22.701], [0.334, 5.348, 20.52], [8.902, 9.143, 23.193], [0.156, 1.304, 24.297], [3.91, 5.339, 13.219], [5.593, 8.102, 17.328], [8.907, 2.997, 19.204], [7.158, 2.776, 22.903], [8.898, 7.705, 24.718], [5.159, 4.164, 21.159], [2.013, 4.117, 21.039], [1.9, 9.143, 23.194], [3.65, 8.025, 22.907], [9.029, 1.332, 20.266], [8.484, 8.431, 17.009], [1.901, 5.263, 24.667], [8.906, 2.455, 24.724], [3.795, 9.572, 19.304], [0.15, 6.557, 24.29], [8.827, 3.268, 13.311], [4.132, 1.924, 13.584], [2.72, 4.729, 18.65], [8.692, 1.996, 17.434], [6.933, 3.286, 19.693], [5.272, 6.012, 15.61], [6.854, 9.344, 16.71], [1.88, 6.707, 20.507], [2.136, 8.819, 17.158], [3.282, 6.748, 12.263], [8.202, 4.41, 17.606], [4.984, 3.807, 14.622], [10.063, 6.447, 19.058], [4.147, 2.326, 19.169], [5.691, 1.944, 11.621], [1.106, 10.445, 16.668], [1.994, 0.743, 14.846], [9.676, 6.854, 14.458], [5.405, 8.927, 9.585], [10.114, 2.845, 14.721], [1.052, 4.434, 15.672], [3.774, 7.034, 18.824], [0.657, 7.965, 13.474], [0.5, 9.673, 18.869]]}, "structure_after_r2SCAN": {"cell_angstrom": [10.5, 10.5, 30.0], "elements": "O Si O O O Si Si Si Si O O Si O O O O Si O O O O O O Si O Si O O O O O Si O O O O Si O O Si O O Si O Si Si O O O Si Si Si Si O Si Si O Si O O O Si Si O O O O O O O O O O Hf O O O Hf Hf Hf O O O Hf O O O O Hf Hf Hf Hf O Hf Hf O O O O O Hf Hf O O O Hf Hf Hf O O O O O O O Hf O O O O O O O Hf O O Hf Hf Hf O O Hf O O O O Hf O O O O O O Hf Ce O O O O O Te O O Te O Ce O O Ce Ce O Te O O Te O O O", "tags": "100111011111110000011000110101110111101010111000010100011101000001110001222211122121211111112122112221212221222211121112211212122111221122112212111111111111111111111111", "positions_angstrom": [[0.191, 5.243, 14.196], [4.524, 10.298, 5.939], [1.972, 4.996, 6.485], [3.367, 10.484, 9.997], [1.957, 3.986, 10.677], [1.212, 2.652, 11.23], [3.104, 3.962, 7.056], [7.788, 3.346, 16.828], [6.016, 8.628, 11.055], [1.15, 9.335, 9.284], [6.375, 2.843, 17.516], [0.284, 8.72, 12.109], [1.187, 1.433, 10.117], [7.256, 2.634, 10.2], [4.598, 0.019, 7.577], [3.506, 0.895, 5.276], [0.924, 6.164, 6.951], [7.426, 4.479, 6.332], [9.435, 8.549, 8.649], [10.242, 3.072, 11.654], [4.76, 8.156, 11.993], [1.912, 10.171, 6.881], [0.801, 6.593, 8.52], [9.848, 1.529, 6.284], [8.855, 5.714, 12.575], [7.446, 6.178, 11.969], [3.828, 8.836, 5.715], [8.144, 1.326, 12.428], [4.62, 3.964, 6.388], [2.065, 1.971, 12.427], [3.85, 5.895, 10.565], [0.282, 7.945, 9.306], [3.237, 8.404, 8.234], [6.569, 3.519, 12.866], [6.735, 8.641, 14.84], [7.25, 7.605, 11.174], [1.756, 10.44, 10.294], [7.57, 10.186, 7.533], [4.427, 4.036, 16.36], [2.565, 8.672, 6.76], [9.342, 9.464, 12.246], [9.697, 3.078, 6.69], [5.722, 3.437, 18.898], [7.892, 6.396, 15.622], [6.583, 7.024, 14.87], [2.15, 1.126, 6.159], [9.974, 0.565, 7.597], [9.91, 5.659, 6.567], [6.497, 2.114, 6.92], [3.43, 4.355, 10.104], [7.138, 0.727, 6.349], [8.318, 10.511, 11.531], [8.919, 4.444, 7.038], [8.658, 4.427, 8.657], [4.135, 9.626, 8.862], [7.329, 4.113, 9.574], [6.696, 10.039, 11.553], [2.768, 1.973, 13.877], [6.092, 4.233, 8.535], [1.45, 9.8, 11.759], [2.488, 2.455, 7.055], [8.942, 10.105, 8.415], [6.124, 3.7, 6.991], [1.508, 7.546, 6.277], [8.492, 1.073, 5.504], [7.066, 5.171, 10.764], [8.722, 0.131, 9.954], [0.184, 7.614, 10.894], [3.309, 4.565, 8.521], [6.03, 0.002, 5.403], [0.724, 1.404, 5.427], [4.442, 3.23, 10.631], [3.874, 3.071, 22.84], [5.624, 4.188, 23.122], [0.378, 5.598, 22.64], [5.618, 5.559, 24.59], [9.096, 4.816, 20.837], [7.494, 0.352, 20.525], [4.168, 0.81, 20.584], [7.377, 1.605, 24.231], [7.375, 0.348, 22.649], [2.142, 1.582, 20.402], [2.123, 0.308, 24.603], [7.021, 5.584, 20.523], [7.372, 8.322, 22.832], [1.991, 9.558, 21.013], [7.038, 9.997, 18.769], [0.446, 3.967, 19.185], [0.388, 0.284, 20.556], [3.846, 5.731, 20.377], [2.317, 8.621, 19.178], [3.969, 5.86, 17.109], [3.863, 5.599, 22.64], [8.87, 6.796, 17.63], [9.128, 4.186, 23.124], [9.121, 5.561, 24.591], [2.404, 5.737, 15.897], [5.97, 1.614, 20.618], [9.13, 0.309, 24.601], [5.625, 0.309, 24.604], [5.622, 9.439, 23.131], [5.682, 8.395, 19.322], [3.872, 0.347, 22.647], [2.487, 3.469, 14.55], [0.377, 3.072, 22.842], [3.868, 6.85, 24.225], [2.125, 4.189, 23.128], [2.288, 3.066, 19.033], [0.376, 0.349, 22.643], [0.371, 8.323, 22.835], [5.628, 2.752, 24.651], [2.117, 8.002, 24.655], [10.423, 6.894, 16.2], [1.752, 1.967, 17.475], [5.761, 9.635, 21.02], [3.876, 1.602, 24.231], [7.505, 3.52, 15.266], [9.182, 9.678, 21.033], [6.519, 6.365, 13.336], [2.127, 2.751, 24.658], [5.623, 7.999, 24.653], [5.375, 5.058, 18.704], [7.431, 7.052, 19.121], [7.37, 6.852, 24.22], [5.487, 6.965, 20.777], [7.367, 5.598, 22.636], [0.566, 5.621, 20.453], [9.123, 9.44, 23.127], [0.377, 1.6, 24.231], [3.874, 5.572, 13.242], [5.776, 8.415, 17.247], [9.112, 3.286, 19.2], [7.379, 3.072, 22.837], [9.118, 8.001, 24.652], [5.382, 4.442, 21.086], [2.233, 4.386, 20.984], [2.121, 9.44, 23.128], [3.87, 8.322, 22.841], [9.234, 1.594, 20.212], [8.636, 8.767, 16.939], [2.121, 5.56, 24.602], [9.126, 2.752, 24.658], [3.968, 9.837, 19.244], [0.371, 6.853, 24.225], [8.982, 3.356, 13.343], [4.389, 2.086, 13.6], [2.859, 4.954, 18.598], [8.882, 2.294, 17.428], [7.175, 3.658, 19.704], [5.283, 6.351, 15.56], [7.016, 9.652, 16.622], [2.114, 6.968, 20.454], [2.328, 8.995, 17.102], [3.327, 6.853, 12.103], [8.425, 4.712, 17.596], [5.189, 4.12, 14.528], [10.304, 6.73, 18.981], [4.308, 2.604, 19.171], [5.842, 2.007, 11.684], [1.26, 10.591, 16.606], [2.316, 0.755, 14.807], [9.754, 6.946, 14.444], [5.431, 8.949, 9.579], [10.386, 2.79, 14.734], [1.135, 4.281, 15.652], [3.957, 7.284, 18.717], [0.734, 7.98, 13.475], [0.712, 9.948, 18.788]]}, "run_times": ["melt and quench of 2 cells with the learned potential PET-MAD, 64 runs (168 atoms): 3,313 to 7,117 s each on 4 vCPUs (AMD EPYC).", "r²SCAN relaxation, 127 runs (168 atoms): 425 to 18,325 s each on 16 vCPUs (AMD EPYC, Intel Xeon).", "HSE06 single point, 4 runs (168 atoms): 764 to 3,109 s each on 16 vCPUs (AMD EPYC, Intel Xeon)."]}